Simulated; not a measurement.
{"formula": "Nb3Te0.75Sb0.25", "space_group": "Pm-3n", "property": "random alloy", "of": {"alloy": "Nb3Te1-xSbx", "x": 0.25}, "method": {"name": "r²SCAN on a special quasirandom cell of 64 atoms, at 0 K and without the entropy of mixing", "program": "The DFT code, and icet 4.0 for the arrangement", "known_error": "We have no test on such alloys, and in our tests on eight alloys of two metals, the mixing energy missed the measured or fitted one by 17 meV per atom on average, and by 48 in Cu–Au."}, "notes": ["Neither end member was found to have moments, and the cell was calculated without spin.", "The cell holds only 4 Sb atoms, so it is a rough stand-in for a random alloy.", "The distances are means over each shared site's 12 nearest atoms."], "values": {"mixing_energy_meV_per_atom": -6.3, "interaction_parameter_eV_per_shared_site": -0.134, "formation_energy_eV_per_atom": -0.27, "density_g_per_cm3": 9.19, "volume_Å3_per_atom": 18.29, "volume_above_vegards_law_percent": -0.2, "mean_nearest_neighbour_distances_Å": {"Nb–Te": 2.95, "Nb–Sb": 2.95}}, "structure": {"cell": {"a": 5.269}, "sites": [["Nb", "6c", 0.25, 0, 0.5], [{"Te": 0.75, "Sb": 0.25}, "2a", 0, 0, 0]], "relaxed_in": "r²SCAN", "starting_structure": "one between the relaxed Nb3Te and Nb3Sb, both begun in the structure of Nb3Te, which is a measured one from the Crystallography Open Database"}, "ground_state": {"method": "r²SCAN", "program": "dft", "energy_above_hull_meV_per_atom": 15}, "notes_on_the_results": {"notes": ["Among measured and predicted phases the hull is of Nb6SbTe (Pm-3), Nb5Te4 (I4/m) and Nb, and lies 21 meV per atom below the end members in this structure, from which the mixing energy is taken.", "The mixing energy takes the end members on the cell's own k-points, and would be −6.6 meV per atom with them on their usual meshes. In our tests on small cells of metals, the k-points left errors of up to 4 meV per atom in the mixing energy.", "The structure is the supercell's average, in Nb3Te's symmetry, and the atoms lie up to 0.01 Å from its sites. A learned potential took the relaxation's first steps, and DFT finished it.", "The formation energy is relative to bcc Nb, trigonal Te and rhombohedral Sb."]}, "run_times": {"this_property": ["The learned potential PET-MAD, first guess at the structure, which DFT may not use, 2 runs (8 atoms): 11 to 14 s each on 4 vCPUs (Intel Xeon).", "r²SCAN single point, 5 runs (8 atoms): from 5 s (686 k-points) to 8 s (256 k-points, spin-polarised, light settings) on 4 vCPUs (AMD EPYC), summing to 32 s.", "r²SCAN relaxation (8 atoms, 256 k-points, 4 steps): 5 s on 4 vCPUs (AMD EPYC).", "r²SCAN single point with band energies (8 atoms, 500 k-points, bands at 78 k-points): 9 s on 4 vCPUs (AMD EPYC).", "r²SCAN single point with density of states (8 atoms, 128 k-points, 1,024-point k-mesh for the density of states): 9 s on 4 vCPUs (AMD EPYC).", "r²SCAN+SOC single point with density of states (8 atoms, 128 k-points, 1,024-point k-mesh for the density of states): 8 s on 16 vCPUs (AMD EPYC).", "r²SCAN single point, 7 runs (8 atoms): from 6 s (256 k-points, spin-polarised, light settings) to 1.9 min (768 k-points) on 4 vCPUs, summing to 3.6 min.", "r²SCAN single point (64 atoms, 96 k-points): 3.7 min on 16 vCPUs (AMD EPYC).", "r²SCAN relaxation (8 atoms, 256 k-points, 4 steps): 8 s on 4 vCPUs (Intel Xeon).", "r²SCAN relaxation (64 atoms, 45 k-points, 4 steps): 4.2 min on 16 vCPUs (Intel Xeon).", "r²SCAN single point with band energies, 2 runs (8 atoms, 500 k-points, bands at 68 k-points): 13 to 20 s each on 4 vCPUs (Intel Xeon).", "The learned potential PET-MAD, relaxations of the shaken end members, with the choice of their supercell (64 atoms): 40 s on 4 vCPUs (AMD EPYC).", "icet and the learned potential PET-MAD, search for a special quasirandom structure, and its relaxation to start DFT from (64 atoms): 34 s on 4 vCPUs (AMD EPYC).", "Together these used 2.6 vCPU-hours.", "Of these, the runs added for a random alloy's supercell (methods run: a learned potential, r²SCAN) used 2.6 vCPU-hours.", "A calculation may also rest on runs that weren't added for it.", "Its runs, timed or not, include those on its pure end members."]}}